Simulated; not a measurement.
{"formula": "CeInOSe2", "space_group": "P4/nmm", "property": "magnetic ground state among collinear orders", "method": {"name": "r²SCAN", "program": "dft", "known_error": "On compounds of Ce, Yb and the actinides in our tests, it told rightly whether a magnet has a net moment or is an antiferromagnet in 29 of 41, and gave moments to 30 of 43 that have no magnetic order. Its competing phases and elements may have used any of our builds. Put on one zero, their energies agreed within 0.13 meV per atom in nine of ten, but about one magnetic run in fifty ended in another state."}, "notes": ["The moments are spins alone, and a site's is that within a sphere whose radius is about 0.4 of its atom's shortest bond.", "r²SCAN leaves the 4f electron of trivalent Ce at the Fermi level, which can make an insulator a metal. A partly filled 4f shell has several states in r²SCAN, and a calculation can end in one that is up to 0.1 eV per atom above the lowest.", "r²SCAN can give a metal moments that are too large, or that the real one lacks, and can choose the wrong order.", "The moment on Ce is the spin alone, without the orbital moment, which opposes the spin and is usually larger."], "caution": "Some of these results are doubtful; see the notes after them.", "values": {"magnetic_order": "antiferromagnetic", "kind_of_order_is_decided_in_this_method": false, "net_moment_μB_per_formula_unit": 0.0, "site_moments_μB": {"Ce": [0.7, -0.7], "O": [0.03, -0.03, 0.0]}, "list_of_orders_from_another_structure_or_filling": [{"order": "the ground state's order (spins opposed in 1/4 of the Ce–Ce pairs at 3.76 Å, half at 4.00 Å and 1/4 at 11.58 Å)", "energy_meV_per_magnetic_atom": -40}, {"order": "spins opposed in half of the Ce–Ce pairs at 3.76 Å, half at 4.00 Å and half at 11.58 Å", "energy_meV_per_magnetic_atom": -36}, {"order": "parallel spins", "energy_meV_per_magnetic_atom": 0}, {"order": "spins opposed in none of the Ce–Ce pairs at 3.76 Å, none at 4.00 Å and all at 11.58 Å", "energy_meV_per_magnetic_atom": 2.3}, {"order": "spins opposed in all of the Ce–Ce pairs at 3.76 Å, none at 4.00 Å and all at 11.58 Å", "energy_meV_per_magnetic_atom": 4.4}]}, "structure": {"origin_choice": 2, "cell": {"a": 4.014, "c": 13.657}, "sites": [["Ce", "2c", 0.25, 0.25, 0.09], ["In", "2c", 0.25, 0.25, 0.611], ["O", "2a", 0.75, 0.25, 0], ["Se", "2c", 0.25, 0.25, 0.4039], ["Se", "2c", 0.25, 0.25, 0.8026]], "relaxed_in": "r²SCAN", "starting_structure": "a calculated one, made by putting other elements into a structure from the Materials Project or the Crystallography Open Database and relaxing it with the learned potential PET-OMat"}, "ground_state": {"method": "r²SCAN", "program": "dft", "energy_above_hull_meV_per_atom": 0}, "notes_on_the_results": {"notes": ["By their coarse meshes of k-points, the list's energies can be several meV off.", "The magnetic order is undecided, since the lowest states are too close to rank with confidence. One of them has a net moment of 0.7 μB per formula unit, and the values are for another. Spins are opposed in 1/4 of the Ce–Ce pairs at 3.76 Å and in half at 4.01 Å. The spins form (110) layers 2.8 Å apart, two up and two down.", "This is the lowest state found from 12 collinear starts. The list's distances and energies, per Ce, are from rougher runs with fewer k-points, on the structure to which parallel spins first relaxed. With the two compared states relaxed and with the full k-points, this state lies 0.9 meV per Ce below parallel spins. The list leaves out further states, from +3.9 up.", "Parallel spins gain 39 meV per Ce on leaving the crystal's symmetry, under which the electrons share a degenerate level's orbitals equally. That comes from filling some of those orbitals rather than others, together with the distortion, and mostly from the filling if the atoms hardly move. The comparison of the orders allows for it.", "Spin–orbit coupling, which the search of orders leaves out, splits an f shell's levels by itself, so the real crystal may gain nothing by distorting.", "The list is from before parallel spins gained 39 meV per Ce, so its differences hold much of that gain, and aren't couplings of the spins."]}}